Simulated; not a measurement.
{"material": "amorphous B₀.₆Ga₀.₄O₁.₅ on InAs", "family": "amorphous insulators on silicon, germanium and other cubic channels", "design": {"channel": "InAs", "host": "B", "guest": "Ga", "share": 0.4, "nitrogen": 0}, "what": "one periodic stack of amorphous B₀.₆Ga₀.₄O₁.₅ and InAs(001), with two interfaces", "formula": "Ga31In48As40B47O129", "method": "A stack is periodic, with two abrupt interfaces on InAs(001), and has no native oxide, interlayer, hydrogen or fixed charge. Both of the channel's faces end in In. The insulator has just enough extra anions to take the electrons of the faces' cut bonds. The insulator was melted and quenched between the faces by the learned potential PET-MAD, with every mass set to 25 u, under restraints that keep the channel whole, its back bonds free of anions, the anions apart and the film unpolarised. Then r²SCAN relaxed it for up to about eight steps at one k-point, with the channel's inner planes held, and lined up the two sides by the potentials at their atoms. The insulator's edges are medians over 6 cells of the glass alone, which PET-MAD quenched and r²SCAN relaxed. They are from PBE0 with 1/ε∞ of exact exchange, in one snapshot of PET-MAD's zero-point and 300 K vibrations. The channel's edges are HSE06's at r²SCAN's lattice, with the valence edge raised as spin–orbit coupling raises r²SCAN's. The code is our DFT code, but for the channel's lattice and spin–orbit shift and the glass's ε∞, which are VASP's.", "check_against_measurements": {"summary": "This method failed its check, against internal photoemission from one group on 12 channels and photoemission from seven groups on silicon. Between channels, a change in the insulator's conduction edge over the channel's valence edge was 0.68 eV off (root mean square), where 0.5 was allowed and predicting no change gives 0.70. A change of insulator was 0.69 eV off for electrons, against 0.64, and 0.87 for holes, against 0.92. Without silica, both were about twice as far off as predicting no change. Against internal photoemission, the conduction edges of insulators other than silica lay 0.5 eV too low on silicon, on average, and 0.5 eV too high on germanium. Barriers for holes were 0.7 eV too high on average, and Al₂O₃'s and HfO₂'s on silicon 0.9 to 2.3 eV too high. Nine of the alloy channels weren't compared, SiGe among them. The channel's gap, which the barrier for electrons subtracts, is unchecked, as are the density, the permittivity and the bonds.", "properties": {}}, "caveats": ["The potential feels no long-range field, and it sets where the ions near the interface end up, and so the interface's dipole. Melting eight pairs again in r²SCAN moved their mean barriers by up to 0.7 eV, and the standard errors leave that out.", "A stack has a gap if r²SCAN gives it over 0.3 eV at its one k-point. The others are averaged in, and the mean is unsound if they are the majority.", "By our own rule, a cell is partly crystallised if its cations' strongest Bragg peak is over half a perfect crystal's. Glassy ones have 0.15 to 0.4 of it, and some lie between.", "The hybrid's gaps of these glasses can miss those of real films by about 2 eV either way. Silica's is 9.9 eV against a measured 8.9 (Afanas'ev and Stesmans, 2000)."], "this_stack": {"electron_barrier_ev": 3.315, "hole_barrier_ev": 3.796, "r2scan_gap_at_one_k_point_ev": 1.305}, "mean_of_all_stacks": {"electron_barrier_ev": 3.417, "hole_barrier_ev": 3.695, "percent_with_a_gap": 100.0}, "partly_crystallised": false, "strongest_bragg_peak_of_the_cations": 0.157, "mean_atom_of_the_channel_faces": {"bonds_to_insulator_anions": 2.688, "bonds_to_insulator_cations": 0.062, "bonds_along_the_face": 0.0, "share_with_under_four_bonds": 0.0}, "largest_force_left_ev_angstrom": 0.065, "quench_ps": 14.7, "structure_from_learned_potential": {"lattice_angstrom": [[12.219, 0.0, 0.0], [0.0, 12.219, 0.0], [0.0, 0.0, 35.28]], "sites_fractional": [["In", 0.9869, 0.9825, 0.4346], ["In", 0.2707, 0.2604, 0.4344], ["In", 0.975, 0.493, 0.4279], ["In", 0.2787, 0.7531, 0.4352], ["In", 0.4954, 0.0247, 0.4272], ["In", 0.7501, 0.2584, 0.434], ["In", 0.5253, 0.5047, 0.4336], ["In", 0.7578, 0.7437, 0.4242], ["As", 0.1209, 0.3716, 0.3909], ["As", 0.3634, 0.1315, 0.3844], ["As", 0.1333, 0.871, 0.3942], ["As", 0.3805, 0.6184, 0.3899], ["As", 0.6289, 0.3755, 0.3852], ["As", 0.8733, 0.1231, 0.3905], ["As", 0.6195, 0.8782, 0.3909], ["As", 0.8845, 0.63, 0.3815], ["In", 0.9983, 0.248, 0.3467], ["In", 0.2444, 0.9949, 0.3457], ["In", 0.0128, 0.7606, 0.3447], ["In", 0.2454, 0.4985, 0.3471], ["In", 0.5, 0.2514, 0.3448], ["In", 0.7495, 0.0001, 0.3468], ["In", 0.4976, 0.7499, 0.3464], ["In", 0.7516, 0.5011, 0.344], ["As", 0.125, 0.125, 0.303], ["As", 0.375, 0.375, 0.303], ["As", 0.125, 0.625, 0.303], ["As", 0.375, 0.875, 0.303], ["As", 0.625, 0.125, 0.303], ["As", 0.875, 0.375, 0.303], ["As", 0.625, 0.625, 0.303], ["As", 0.875, 0.875, 0.303], ["In", 0.0, 0.0, 0.2597], ["In", 0.25, 0.25, 0.2597], ["In", 0.0, 0.5, 0.2597], ["In", 0.25, 0.75, 0.2597], ["In", 0.5, 0.0, 0.2597], ["In", 0.75, 0.25, 0.2597], ["In", 0.5, 0.5, 0.2597], ["In", 0.75, 0.75, 0.2597], ["As", 0.125, 0.375, 0.2165], ["As", 0.375, 0.125, 0.2165], ["As", 0.125, 0.875, 0.2165], ["As", 0.375, 0.625, 0.2165], ["As", 0.625, 0.375, 0.2165], ["As", 0.875, 0.125, 0.2165], ["As", 0.625, 0.875, 0.2165], ["As", 0.875, 0.625, 0.2165], ["In", 0.0, 0.25, 0.1732], ["In", 0.25, 0.0, 0.1732], ["In", 0.0, 0.75, 0.1732], ["In", 0.25, 0.5, 0.1732], ["In", 0.5, 0.25, 0.1732], ["In", 0.75, 0.0, 0.1732], ["In", 0.5, 0.75, 0.1732], ["In", 0.75, 0.5, 0.1732], ["As", 0.125, 0.125, 0.1299], ["As", 0.375, 0.375, 0.1299], ["As", 0.125, 0.625, 0.1299], ["As", 0.375, 0.875, 0.1299], ["As", 0.625, 0.125, 0.1299], ["As", 0.875, 0.375, 0.1299], ["As", 0.625, 0.625, 0.1299], ["As", 0.875, 0.875, 0.1299], ["In", 0.0007, 0.0002, 0.0889], ["In", 0.2537, 0.2515, 0.0824], ["In", 0.0055, 0.4927, 0.087], ["In", 0.2503, 0.7504, 0.0887], ["In", 0.498, 0.0059, 0.0838], ["In", 0.7439, 0.2564, 0.0879], ["In", 0.492, 0.5035, 0.0855], ["In", 0.7335, 0.7675, 0.0891], ["As", 0.1197, 0.3736, 0.0393], ["As", 0.391, 0.1392, 0.0356], ["As", 0.1294, 0.8796, 0.0468], ["As", 0.3709, 0.6364, 0.0426], ["As", 0.6201, 0.3744, 0.0416], ["As", 0.8767, 0.1306, 0.0505], ["As", 0.6384, 0.8978, 0.0405], ["As", 0.8722, 0.638, 0.0544], ["In", 0.9865, 0.2363, 0.9988], ["In", 0.2552, 0.9996, 0.0034], ["In", 0.9791, 0.769, 0.0116], ["In", 0.2218, 0.5315, 0.0022], ["In", 0.5538, 0.2395, 0.9859], ["In", 0.7802, 0.0377, 0.9938], ["In", 0.5095, 0.7652, 0.0048], ["In", 0.7477, 0.5228, 0.0124], ["B", 0.6866, 0.1976, 0.5924], ["O", 0.175, 0.9492, 0.7756], ["B", 0.7473, 0.5028, 0.4649], ["O", 0.7421, 0.9755, 0.5622], ["O", 0.1075, 0.7259, 0.8074], ["O", 0.9218, 0.7429, 0.6171], ["O", 0.987, 0.9838, 0.617], ["B", 0.497, 0.7331, 0.6309], ["O", 0.3998, 0.811, 0.7267], ["O", 0.3611, 0.4394, 0.6788], ["O", 0.4135, 0.7175, 0.8034], ["O", 0.3748, 0.1397, 0.8433], ["O", 0.6715, 0.9462, 0.9016], ["B", 0.1201, 0.4651, 0.8472], ["O", 0.8011, 0.203, 0.4863], ["B", 0.1737, 0.6715, 0.6424], ["O", 0.7484, 0.803, 0.5893], ["Ga", 0.8128, 0.2427, 0.9196], ["O", 0.6985, 0.3821, 0.7377], ["O", 0.5798, 0.1664, 0.5822], ["B", 0.3364, 0.7393, 0.518], ["B", 0.9878, 0.593, 0.5074], ["Ga", 0.5386, 0.3284, 0.6464], ["O", 0.7584, 0.7626, 0.9318], ["O", 0.6076, 0.7448, 0.8629], ["Ga", 0.3347, 0.7257, 0.6878], ["O", 0.6164, 0.6258, 0.9872], ["O", 0.1717, 0.1492, 0.7787], ["B", 0.8829, 0.1397, 0.4966], ["O", 0.4039, 0.8291, 0.517], ["B", 0.9753, 0.3079, 0.774], ["O", 0.0372, 0.9069, 0.4887], ["O", 0.2073, 0.7593, 0.6623], ["O", 0.4664, 0.3536, 0.9464], ["B", 0.4141, 0.4533, 0.5818], ["O", 0.5296, 0.02, 0.7729], ["Ga", 0.6227, 0.0851, 0.9167], ["Ga", 0.1247, 0.4022, 0.5037], ["O", 0.1791, 0.7153, 0.9236], ["O", 0.1919, 0.414, 0.8234], ["B", 0.8345, 0.8061, 0.6176], ["O", 0.1816, 0.2694, 0.7073], ["O", 0.4568, 0.5446, 0.9612], ["O", 0.3321, 0.0527, 0.7639], ["O", 0.8534, 0.5461, 0.9622], ["B", 0.4057, 0.8561, 0.9414], ["B", 0.761, 0.8652, 0.555], ["B", 0.9661, 0.0648, 0.7286], ["O", 0.8777, 0.1594, 0.9586], ["B", 0.1606, 0.6656, 0.8328], ["Ga", 0.7973, 0.9964, 0.8708], ["B", 0.2911, 0.4437, 0.81], ["O", 0.0127, 0.5995, 0.5451], ["O", 0.5851, 0.0045, 0.6172], ["Ga", 0.4314, 0.9573, 0.7366], ["Ga", 0.6544, 0.8828, 0.6286], ["O", 0.4895, 0.2604, 0.769], ["O", 0.3942, 0.8774, 0.4504], ["O", 0.0367, 0.141, 0.7124], ["O", 0.8601, 0.5211, 0.826], ["O", 0.6947, 0.2609, 0.6243], ["B", 0.5514, 0.6458, 0.8565], ["O", 0.2585, 0.7162, 0.4928], ["O", 0.5765, 0.6234, 0.7406], ["O", 0.396, 0.396, 0.5448], ["O", 0.4464, 0.1769, 0.5224], ["B", 0.4723, 0.1309, 0.8621], ["O", 0.9225, 0.9866, 0.7068], ["Ga", 0.0995, 0.8725, 0.8108], ["O", 0.671, 0.2849, 0.937], ["O", 0.6311, 0.3436, 0.542], ["B", 0.3704, 0.6456, 0.8311], ["B", 0.6557, 0.3836, 0.5081], ["O", 0.5618, 0.1274, 0.8369], ["O", 0.4681, 0.3604, 0.6024], ["O", 0.6556, 0.7632, 0.7764], ["B", 0.8567, 0.6153, 0.8473], ["O", 0.4828, 0.5487, 0.5778], ["O", 0.8022, 0.8804, 0.6455], ["B", 0.5323, 0.2625, 0.4595], ["Ga", 0.8403, 0.2278, 0.8213], ["Ga", 0.5846, 0.3864, 0.9138], ["Ga", 0.9117, 0.4305, 0.8736], ["O", 0.2339, 0.1726, 0.6511], ["O", 0.1599, 0.3426, 0.6294], ["B", 0.7593, 0.2159, 0.6548], ["O", 0.4446, 0.6338, 0.8636], ["O", 0.7648, 0.6078, 0.7595], ["Ga", 0.6372, 0.2922, 0.7731], ["Ga", 0.2461, 0.4503, 0.6464], ["O", 0.0522, 0.4015, 0.867], ["O", 0.4452, 0.551, 0.4808], ["O", 0.8617, 0.8614, 0.4481], ["O", 0.8862, 0.9017, 0.9834], ["O", 0.9575, 0.9176, 0.8082], ["O", 0.3588, 0.8706, 0.9073], ["B", 0.1749, 0.2343, 0.6249], ["O", 0.0942, 0.122, 0.9156], ["O", 0.1627, 0.1544, 0.4608], ["O", 0.4831, 0.014, 0.5589], ["O", 0.7206, 0.1769, 0.7892], ["B", 0.4437, 0.1356, 0.6859], ["B", 0.0828, 0.2403, 0.7211], ["O", 0.5803, 0.1674, 0.4474], ["O", 0.6622, 0.4095, 0.8067], ["B", 0.7962, 0.0696, 0.5532], ["O", 0.6303, 0.522, 0.9305], ["O", 0.4888, 0.1272, 0.9001], ["O", 0.3544, 0.1886, 0.703], ["O", 0.1022, 0.6448, 0.9813], ["O", 0.024, 0.3202, 0.7404], ["B", 0.3853, 0.4912, 0.7118], ["Ga", 0.2414, 0.8029, 0.8876], ["O", 0.8732, 0.0803, 0.829], ["Ga", 0.3458, 0.4623, 0.5006], ["B", 0.9259, 0.0193, 0.8001], ["O", 0.2635, 0.6994, 0.8481], ["O", 0.4339, 0.3067, 0.4529], ["B", 0.2216, 0.0472, 0.7737], ["O", 0.6274, 0.0878, 0.9695], ["B", 0.6925, 0.3595, 0.6994], ["O", 0.1277, 0.1155, 0.9826], ["B", 0.8791, 0.435, 0.96], ["O", 0.1129, 0.5766, 0.8489], ["O", 0.9356, 0.6672, 0.4855], ["O", 0.4421, 0.4296, 0.7384], ["O", 0.4629, 0.0283, 0.6933], ["B", 0.0602, 0.9146, 0.5269], ["B", 0.0769, 0.1858, 0.4817], ["O", 0.3582, 0.5998, 0.7206], ["Ga", 0.711, 0.7852, 0.8222], ["O", 0.7217, 0.9361, 0.8275], ["Ga", 0.6469, 0.0464, 0.8041], ["O", 0.1455, 0.8961, 0.8625], ["O", 0.887, 0.5836, 0.8846], ["O", 0.9307, 0.9555, 0.8921], ["B", 0.1055, 0.0664, 0.9483], ["O", 0.1357, 0.1839, 0.5933], ["Ga", 0.0125, 0.7152, 0.5779], ["B", 0.2565, 0.2084, 0.6871], ["O", 0.83, 0.3053, 0.8653], ["B", 0.4513, 0.6523, 0.5735], ["O", 0.8092, 0.1217, 0.6486], ["O", 0.6918, 0.5907, 0.4489], ["O", 0.212, 0.5022, 0.5287], ["O", 0.773, 0.1643, 0.5719], ["B", 0.0978, 0.6984, 0.9472], ["O", 0.5624, 0.3852, 0.8634], ["O", 0.5753, 0.7828, 0.6519], ["O", 0.5106, 0.8044, 0.9439], ["Ga", 0.9584, 0.8978, 0.9387], ["O", 0.351, 0.6723, 0.5513], ["O", 0.7214, 0.4722, 0.5017], ["B", 0.4139, 0.8992, 0.4874], ["Ga", 0.9108, 0.8121, 0.4951], ["Ga", 0.899, 0.0055, 0.657], ["O", 0.7828, 0.8189, 0.5226], ["O", 0.0636, 0.2695, 0.5069], ["O", 0.9388, 0.0749, 0.7665], ["O", 0.8786, 0.3825, 0.9935], ["O", 0.4101, 0.6826, 0.6462], ["Ga", 0.4986, 0.2849, 0.5537], ["O", 0.2426, 0.3917, 0.4711], ["O", 0.0019, 0.8328, 0.5461], ["Ga", 0.7841, 0.4778, 0.7808], ["Ga", 0.2274, 0.5826, 0.5705], ["B", 0.5475, 0.0553, 0.5868], ["O", 0.8181, 0.4356, 0.4449], ["Ga", 0.4504, 0.6853, 0.7562], ["O", 0.2949, 0.4379, 0.9615], ["B", 0.402, 0.4452, 0.9561], ["Ga", 0.6311, 0.8065, 0.9115], ["O", 0.6116, 0.3389, 0.4742], ["O", 0.7502, 0.1278, 0.8916], ["O", 0.0997, 0.9511, 0.9471], ["Ga", 0.4316, 0.1304, 0.7954], ["O", 0.9796, 0.1244, 0.4752], ["O", 0.0182, 0.4986, 0.4869], ["O", 0.1222, 0.991, 0.5439], ["O", 0.5118, 0.1931, 0.6634], ["Ga", 0.854, 0.6577, 0.9278], ["O", 0.9871, 0.742, 0.9411], ["O", 0.8318, 0.7187, 0.84], ["O", 0.3432, 0.5394, 0.8143], ["O", 0.879, 0.0687, 0.5274], ["O", 0.0155, 0.2468, 0.804], ["O", 0.8924, 0.3824, 0.9261], ["B", 0.0962, 0.1646, 0.807], ["B", 0.4193, 0.3535, 0.7647], ["B", 0.46, 0.0694, 0.5258], ["O", 0.3655, 0.883, 0.9766], ["O", 0.7598, 0.2741, 0.6876], ["O", 0.5026, 0.7371, 0.5908], ["Ga", 0.072, 0.022, 0.8787], ["B", 0.6096, 0.453, 0.8385], ["O", 0.618, 0.5653, 0.8412], ["O", 0.1504, 0.6823, 0.6005], ["O", 0.1643, 0.5701, 0.6561], ["O", 0.62, 0.4118, 0.6769], ["O", 0.0924, 0.0966, 0.8358], ["B", 0.6669, 0.6628, 0.7582], ["O", 0.8724, 0.3465, 0.7834], ["B", 0.5686, 0.5642, 0.959], ["O", 0.3107, 0.4889, 0.5996], ["O", 0.4528, 0.0054, 0.4927], ["O", 0.3383, 0.3574, 0.79], ["Ga", 0.0831, 0.051, 0.5886]]}, "structure_after_r2scan": {"lattice_angstrom": [[12.219, 0.0, 0.0], [0.0, 12.219, 0.0], [0.0, 0.0, 35.28]], "sites_fractional": [["In", 0.9966, 0.9812, 0.4346], ["In", 0.2829, 0.2498, 0.4326], ["In", 0.9768, 0.4876, 0.4258], ["In", 0.286, 0.7585, 0.4369], ["In", 0.5081, 0.0211, 0.4304], ["In", 0.755, 0.2528, 0.4381], ["In", 0.5388, 0.52, 0.4327], ["In", 0.7669, 0.7444, 0.4254], ["As", 0.1225, 0.3651, 0.3903], ["As", 0.3798, 0.1259, 0.3844], ["As", 0.1402, 0.871, 0.3944], ["As", 0.3845, 0.6216, 0.3908], ["As", 0.6352, 0.3743, 0.3887], ["As", 0.8764, 0.1215, 0.3919], ["As", 0.6262, 0.8764, 0.3919], ["As", 0.8874, 0.6294, 0.3812], ["In", 0.9965, 0.2468, 0.3465], ["In", 0.2478, 0.9981, 0.3461], ["In", 0.0154, 0.7621, 0.345], ["In", 0.2455, 0.4977, 0.3481], ["In", 0.5068, 0.2574, 0.3452], ["In", 0.7522, 0.0022, 0.3472], ["In", 0.4995, 0.7521, 0.3467], ["In", 0.7512, 0.5001, 0.3446], ["As", 0.125, 0.125, 0.303], ["As", 0.375, 0.375, 0.303], ["As", 0.125, 0.625, 0.303], ["As", 0.375, 0.875, 0.303], ["As", 0.625, 0.125, 0.303], ["As", 0.875, 0.375, 0.303], ["As", 0.625, 0.625, 0.303], ["As", 0.875, 0.875, 0.303], ["In", 0.0, 0.0, 0.2597], ["In", 0.25, 0.25, 0.2597], ["In", 0.0, 0.5, 0.2597], ["In", 0.25, 0.75, 0.2597], ["In", 0.5, 0.0, 0.2597], ["In", 0.75, 0.25, 0.2597], ["In", 0.5, 0.5, 0.2597], ["In", 0.75, 0.75, 0.2597], ["As", 0.125, 0.375, 0.2165], ["As", 0.375, 0.125, 0.2165], ["As", 0.125, 0.875, 0.2165], ["As", 0.375, 0.625, 0.2165], ["As", 0.625, 0.375, 0.2165], ["As", 0.875, 0.125, 0.2165], ["As", 0.625, 0.875, 0.2165], ["As", 0.875, 0.625, 0.2165], ["In", 0.0, 0.25, 0.1732], ["In", 0.25, 0.0, 0.1732], ["In", 0.0, 0.75, 0.1732], ["In", 0.25, 0.5, 0.1732], ["In", 0.5, 0.25, 0.1732], ["In", 0.75, 0.0, 0.1732], ["In", 0.5, 0.75, 0.1732], ["In", 0.75, 0.5, 0.1732], ["As", 0.125, 0.125, 0.1299], ["As", 0.375, 0.375, 0.1299], ["As", 0.125, 0.625, 0.1299], ["As", 0.375, 0.875, 0.1299], ["As", 0.625, 0.125, 0.1299], ["As", 0.875, 0.375, 0.1299], ["As", 0.625, 0.625, 0.1299], ["As", 0.875, 0.875, 0.1299], ["In", 0.0029, 0.9976, 0.089], ["In", 0.2535, 0.25, 0.0824], ["In", 0.0075, 0.4886, 0.0871], ["In", 0.2517, 0.7485, 0.0886], ["In", 0.4986, 0.003, 0.0835], ["In", 0.7462, 0.2542, 0.0874], ["In", 0.4942, 0.5001, 0.0852], ["In", 0.7358, 0.7646, 0.0886], ["As", 0.1125, 0.3612, 0.0394], ["As", 0.3853, 0.1301, 0.0351], ["As", 0.127, 0.8736, 0.0465], ["As", 0.3672, 0.6287, 0.0429], ["As", 0.6159, 0.3643, 0.0411], ["As", 0.8722, 0.12, 0.0504], ["As", 0.6339, 0.8888, 0.0395], ["As", 0.8689, 0.6282, 0.0546], ["In", 0.9808, 0.2173, 0.9968], ["In", 0.2511, 0.9889, 0.0013], ["In", 0.9778, 0.7581, 0.0126], ["In", 0.2166, 0.5199, 0.0045], ["In", 0.5462, 0.222, 0.987], ["In", 0.7741, 0.0221, 0.9943], ["In", 0.5023, 0.7554, 0.0044], ["In", 0.7416, 0.5146, 0.0128], ["B", 0.7142, 0.1997, 0.5977], ["O", 0.1583, 0.9256, 0.7713], ["B", 0.7558, 0.5021, 0.4677], ["O", 0.7678, 0.9836, 0.5673], ["O", 0.1012, 0.7025, 0.8022], ["O", 0.9316, 0.7283, 0.6146], ["O", 0.9994, 0.9711, 0.62], ["B", 0.5108, 0.7115, 0.6312], ["O", 0.4087, 0.7836, 0.7265], ["O", 0.3685, 0.4171, 0.676], ["O", 0.3915, 0.7038, 0.8034], ["O", 0.3582, 0.0958, 0.8447], ["O", 0.6661, 0.9229, 0.9041], ["B", 0.1325, 0.4405, 0.8525], ["O", 0.8093, 0.1907, 0.4894], ["B", 0.1956, 0.6676, 0.6404], ["O", 0.7624, 0.8035, 0.5881], ["Ga", 0.8024, 0.2218, 0.9191], ["O", 0.6841, 0.3548, 0.7437], ["O", 0.6077, 0.1622, 0.5882], ["B", 0.3456, 0.7338, 0.5188], ["B", 0.0144, 0.5979, 0.5062], ["Ga", 0.4929, 0.3265, 0.6559], ["O", 0.7486, 0.7375, 0.9331], ["O", 0.6001, 0.722, 0.864], ["Ga", 0.3483, 0.6997, 0.6866], ["O", 0.6071, 0.6131, 0.9885], ["O", 0.174, 0.1239, 0.779], ["B", 0.898, 0.1362, 0.4988], ["O", 0.4217, 0.817, 0.5183], ["B", 0.974, 0.2824, 0.778], ["O", 0.0494, 0.906, 0.4902], ["O", 0.2345, 0.7565, 0.6587], ["O", 0.4582, 0.3369, 0.949], ["B", 0.4146, 0.4382, 0.5804], ["O", 0.5245, 0.9924, 0.7731], ["Ga", 0.6116, 0.0608, 0.9176], ["Ga", 0.1442, 0.4041, 0.4948], ["O", 0.1616, 0.6799, 0.9206], ["O", 0.2361, 0.3997, 0.8495], ["B", 0.8474, 0.7957, 0.6167], ["O", 0.17, 0.2566, 0.7066], ["O", 0.4483, 0.5279, 0.9635], ["O", 0.3262, 0.0164, 0.7644], ["O", 0.8457, 0.5251, 0.9629], ["B", 0.3919, 0.8328, 0.9398], ["B", 0.777, 0.8752, 0.5562], ["B", 0.9656, 0.0449, 0.7308], ["O", 0.8686, 0.1383, 0.9574], ["B", 0.1483, 0.6308, 0.8252], ["Ga", 0.7875, 0.9739, 0.8721], ["B", 0.3037, 0.421, 0.8199], ["O", 0.0611, 0.6062, 0.5423], ["O", 0.6109, 0.0008, 0.6238], ["Ga", 0.4305, 0.9314, 0.7358], ["Ga", 0.668, 0.8701, 0.6306], ["O", 0.4713, 0.2313, 0.7726], ["O", 0.4042, 0.8801, 0.4534], ["O", 0.0336, 0.122, 0.7138], ["O", 0.8496, 0.4901, 0.8293], ["O", 0.7247, 0.2576, 0.6297], ["B", 0.5399, 0.6258, 0.8572], ["O", 0.2642, 0.7195, 0.4942], ["O", 0.5641, 0.5824, 0.7479], ["O", 0.4103, 0.374, 0.5448], ["O", 0.487, 0.163, 0.5263], ["B", 0.4552, 0.092, 0.864], ["O", 0.9275, 0.9623, 0.7098], ["Ga", 0.0884, 0.8478, 0.8079], ["O", 0.6631, 0.2678, 0.9372], ["O", 0.6465, 0.3471, 0.5479], ["B", 0.3587, 0.6246, 0.8305], ["B", 0.6655, 0.3827, 0.5129], ["O", 0.545, 0.0942, 0.8386], ["O", 0.4668, 0.3517, 0.6052], ["O", 0.6432, 0.7319, 0.7785], ["B", 0.8509, 0.5877, 0.8489], ["O", 0.4819, 0.5348, 0.5769], ["O", 0.8163, 0.8618, 0.647], ["B", 0.5412, 0.2546, 0.4675], ["Ga", 0.825, 0.2017, 0.8237], ["Ga", 0.5745, 0.3707, 0.9162], ["Ga", 0.9144, 0.4063, 0.8751], ["O", 0.2192, 0.169, 0.6482], ["O", 0.1487, 0.3444, 0.6309], ["B", 0.7718, 0.2028, 0.6603], ["O", 0.4321, 0.6198, 0.8634], ["O", 0.7554, 0.5763, 0.764], ["Ga", 0.6183, 0.2657, 0.7781], ["Ga", 0.2495, 0.4436, 0.6426], ["O", 0.059, 0.3892, 0.8741], ["O", 0.4622, 0.5361, 0.4823], ["O", 0.8755, 0.8582, 0.4485], ["O", 0.8814, 0.8868, 0.9842], ["O", 0.9466, 0.8947, 0.8069], ["O", 0.3403, 0.8363, 0.9063], ["B", 0.1569, 0.2362, 0.6242], ["O", 0.0832, 0.0969, 0.9125], ["O", 0.1709, 0.146, 0.458], ["O", 0.5232, 0.0021, 0.5631], ["O", 0.7045, 0.1519, 0.7933], ["B", 0.4262, 0.1127, 0.6854], ["B", 0.0742, 0.2239, 0.7221], ["O", 0.5879, 0.1662, 0.4493], ["O", 0.6525, 0.3795, 0.8121], ["B", 0.8217, 0.0771, 0.5574], ["O", 0.6209, 0.5065, 0.9323], ["O", 0.4729, 0.0888, 0.9019], ["O", 0.3306, 0.1538, 0.7026], ["O", 0.0991, 0.6372, 0.9835], ["O", 0.0161, 0.2984, 0.7433], ["B", 0.3796, 0.4641, 0.7123], ["Ga", 0.2257, 0.7675, 0.885], ["O", 0.8658, 0.0572, 0.8301], ["Ga", 0.3746, 0.4256, 0.4963], ["B", 0.9196, 0.9989, 0.8008], ["O", 0.245, 0.6582, 0.8469], ["O", 0.4368, 0.2906, 0.466], ["B", 0.2142, 0.0186, 0.772], ["O", 0.62, 0.0712, 0.97], ["B", 0.6812, 0.3299, 0.7048], ["O", 0.1207, 0.0992, 0.9793], ["B", 0.8732, 0.4142, 0.961], ["O", 0.1025, 0.5304, 0.8305], ["O", 0.9404, 0.6674, 0.4918], ["O", 0.4151, 0.3913, 0.7392], ["O", 0.4576, 0.0084, 0.6934], ["B", 0.0724, 0.9149, 0.5283], ["B", 0.0859, 0.185, 0.4778], ["O", 0.3575, 0.5721, 0.7202], ["Ga", 0.7047, 0.7587, 0.8233], ["O", 0.7135, 0.9095, 0.8292], ["Ga", 0.6363, 0.0179, 0.8062], ["O", 0.1329, 0.8646, 0.8603], ["O", 0.8894, 0.5624, 0.8858], ["O", 0.9211, 0.9297, 0.8918], ["B", 0.0967, 0.0458, 0.9458], ["O", 0.1075, 0.1902, 0.5937], ["Ga", 0.0335, 0.716, 0.5783], ["B", 0.2398, 0.1918, 0.6855], ["O", 0.8325, 0.2796, 0.8672], ["B", 0.4525, 0.6387, 0.5734], ["O", 0.824, 0.1084, 0.6546], ["O", 0.7032, 0.5916, 0.4511], ["O", 0.2378, 0.4796, 0.5242], ["O", 0.7991, 0.1723, 0.5751], ["B", 0.0872, 0.6772, 0.9475], ["O", 0.5426, 0.3683, 0.8665], ["O", 0.5883, 0.7662, 0.6511], ["O", 0.4983, 0.7825, 0.943], ["Ga", 0.9501, 0.8777, 0.939], ["O", 0.3541, 0.6643, 0.5511], ["O", 0.7271, 0.4726, 0.5041], ["B", 0.4344, 0.8916, 0.4902], ["Ga", 0.9215, 0.8147, 0.4965], ["Ga", 0.9089, 0.9884, 0.6599], ["O", 0.7926, 0.8391, 0.5218], ["O", 0.0728, 0.2768, 0.4989], ["O", 0.9361, 0.0603, 0.7684], ["O", 0.8766, 0.3624, 0.9945], ["O", 0.4346, 0.6498, 0.6489], ["Ga", 0.5202, 0.2751, 0.5597], ["O", 0.2595, 0.3941, 0.4616], ["O", 0.0124, 0.8348, 0.5481], ["Ga", 0.7739, 0.4439, 0.784], ["Ga", 0.2254, 0.5703, 0.5633], ["B", 0.5792, 0.0506, 0.5923], ["O", 0.8261, 0.4325, 0.4483], ["Ga", 0.4426, 0.6597, 0.759], ["O", 0.2875, 0.4198, 0.9653], ["B", 0.3939, 0.4282, 0.9589], ["Ga", 0.6227, 0.7832, 0.9126], ["O", 0.6227, 0.3286, 0.4804], ["O", 0.7356, 0.1072, 0.8906], ["O", 0.092, 0.9303, 0.9463], ["Ga", 0.4199, 0.0942, 0.7972], ["O", 0.9891, 0.1211, 0.4749], ["O", 0.0422, 0.511, 0.4825], ["O", 0.1341, 0.9904, 0.546], ["O", 0.485, 0.1801, 0.6629], ["Ga", 0.8476, 0.6362, 0.9281], ["O", 0.9773, 0.7222, 0.9424], ["O", 0.8242, 0.6903, 0.8407], ["O", 0.35, 0.5178, 0.8114], ["O", 0.9059, 0.0739, 0.5318], ["O", 0.027, 0.2302, 0.8072], ["O", 0.8863, 0.3616, 0.9272], ["B", 0.0973, 0.1396, 0.8072], ["B", 0.3987, 0.3228, 0.7684], ["B", 0.4991, 0.0558, 0.5298], ["O", 0.3569, 0.8694, 0.9747], ["O", 0.757, 0.2511, 0.695], ["O", 0.5058, 0.7213, 0.5915], ["Ga", 0.063, 0.9923, 0.8768], ["B", 0.595, 0.4306, 0.8413], ["O", 0.6032, 0.5429, 0.8417], ["O", 0.1655, 0.6712, 0.6006], ["O", 0.1911, 0.5701, 0.6584], ["O", 0.6053, 0.3781, 0.6831], ["O", 0.0855, 0.0626, 0.8331], ["B", 0.6561, 0.6278, 0.7627], ["O", 0.868, 0.3139, 0.7875], ["B", 0.5594, 0.5493, 0.9607], ["O", 0.3072, 0.4752, 0.5954], ["O", 0.4869, 0.9913, 0.4967], ["O", 0.3246, 0.3321, 0.7963], ["Ga", 0.0791, 0.0494, 0.5889]]}, "definitions": "The barrier for holes is the channel's valence edge less the insulator's, and that for electrons is the insulator's conduction edge less the channel's. By our own rule, the glass's valence edge passes over one filled level for every 20 anions, which in oxides usually puts it 0.2 to 0.7 eV under the highest, and with nitrogen can put it further. Its conduction edge passes over up to as many empty levels that are spread over fewer than ten atoms.", "run_times": ["r²SCAN and HSE06 on the channel's crystal in our DFT code (8 atoms): 52 s on 16 vCPUs (AMD EPYC).", "melt, quench and vibrations of the glass with PET-MAD, 6 runs (125 atoms): 2,158 to 3,386 s each on 4 vCPUs (AMD EPYC).", "r²SCAN relaxation of the glass in our DFT code, 6 runs (125 atoms): 205 to 811 s each on 16 vCPUs (AMD EPYC, Intel Xeon).", "levels of the glass in our DFT code, once with HSE06 and twice with dielectric-dependent PBE0, 6 runs (125 atoms): 286 to 542 s each on 16 vCPUs (AMD EPYC).", "melt and quench of the insulator on the channel with PET-MAD, 10 runs (295 atoms): 752 to 2,390 s each on 16 vCPUs (AMD EPYC, Intel Xeon).", "r²SCAN relaxation of the stack in our DFT code, 10 runs (295 atoms): 322 to 538 s each on 16 vCPUs (AMD EPYC, Intel Xeon)."]}